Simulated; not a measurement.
{"formula": "Hf2RhAu6", "space_group": "C2/m", "property": "orbital make-up of the electronic states", "method": {"name": "r²SCAN, with Löwdin's projections of the states", "program": "our DFT code", "known_error": "In our tests on 61 crystals, our DFT code and VASP agreed within 0.05 eV on a centre and 1 point on a share nine times in ten, but another choice of orbitals often changes a share by 10 to 60% of itself, and typically moves a centre by 0.1 eV, or by 0.3 for an early metal's d and 0.7 for a metal's p."}, "notes": ["Our DFT code projects the states on free atoms' orbitals, made orthogonal by Löwdin's method, and our own script averages over energy, so counts and shares are approximate.", "A shell's centre is the mean energy of the middle 80% of its filled states, over all its element's atoms, and its marks are the means around their 10% and 90% points. Its count includes its share of the bonds, so a formally empty shell has one too.", "Energies are from the Fermi level, and states are counted down to −12 eV, or −17 for Hf 5d. A shell may have gaps between its marks, so its centre is a mean and needn't be a level. Weight in a distant band can pull a mark far out, and the centre too.", "Densities of states are of both spins, and are converged to about 5%, except beside narrow peaks and in dips. Those at the Fermi level are averaged over about 0.1 eV, so beside a steep edge they take in its tail.", "The rest of the states lies in shells that aren't named, such as most elements' outer s, or in no orbital, as between the atoms. Most metals' empty p shells aren't projected on, so their neighbours' counts and shares take in part of that weight.", "These states are calculated without spin–orbit coupling, which would split Au 5d and Hf 5d."], "values": {"filled_shells": {"Hf 5d": {"electrons_per_atom": 3.0, "centre_eV": -3.56, "lower_mark_eV": -6.8, "upper_mark_eV": -0.5}, "Rh 4d": {"electrons_per_atom": 8.5, "centre_eV": -2.85, "lower_mark_eV": -5.5, "upper_mark_eV": -1.3}, "Au 5d": {"electrons_per_atom": 9.6, "centre_eV": -5.11, "lower_mark_eV": -6.8, "upper_mark_eV": -3.1}}, "states_at_the_fermi_level_per_eV_per_atom": 0.35, "mean_states_per_eV_per_atom_in_ranges_from_the_fermi_level": {"−1.5 to 0 eV": 0.38, "−0.3 to 0 eV": 0.37, "0 to 0.3 eV": 0.34, "0 to 1.5 eV": 0.47}, "shares_at_the_fermi_level_percent": {"Hf 5d": 36, "Au 5d": 15, "Rh 4d": 12, "the rest": 38}, "states_at_the_fermi_level_per_eV_per_atom_of_its_element": {"Hf 5d": 0.57, "Rh 4d": 0.36, "Au 5d": 0.077}}, "structure": {"cell": {"a": 13.141, "b": 3.815, "c": 6.835, "beta": 112.59}, "sites": [["Hf", "4i", 0.4429, 0, 0.6935], ["Rh", "2a", 0, 0, 0], ["Au", "4i", 0.1033, 0, 0.6637], ["Au", "4i", 0.2241, 0, 0.3343], ["Au", "4i", 0.3382, 0, 0.0003]], "relaxed_in": "r²SCAN", "starting_structure": "a calculated one from the Alexandria database"}, "ground_state": {"method": "r²SCAN", "program": "our DFT code", "energy_above_hull_meV_per_atom": 48, "magnetic_order": "none"}, "notes_on_the_results": {"notes": ["Within 1.5 eV of the Fermi level the density of states, per eV and atom and averaged over about 0.1 eV, is highest (0.69) at the upper end of that range. Within 1.5 eV of the Fermi level it is lowest (0.30) at −0.45 eV."]}, "run_times": {"this_property": ["Our DFT code, r²SCAN single point with density of states (9 atoms, 600 k-points, 3,564-point k-mesh for the density of states): 2.3 min on 16 vCPUs (Intel Xeon)."]}}